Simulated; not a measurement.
{"formula": "C18H17N3S2", "space_group": "P2_1", "property": "spin–orbit splittings at the band edges", "method": {"name": "r²SCAN with spin–orbit coupling", "program": "dft", "known_error": "In our tests on 11 semiconductors with no atom heavier than tellurium, r²SCAN's split-off energies were typically 5% under the measured ones (in Carrier and Wei, arXiv:cond-mat/0403409), while its gaps are usually too narrow, and its spin splittings have had only one test against measurement (Sakano et al., arXiv:1205.3005)."}, "notes": ["The bands, and so the gap, were made self-consistent with spin–orbit coupling, with no atom moved.", "Coordinates of k are in the reciprocal axes of the conventional cell.", "The remaining notes are on the crystal's structure and ground state.", "In a crystal of molecules, the gap in r²SCAN+rVV10 was typically 35 to 45% narrower than by G₀W₀ in our tests."], "values": {"r²SCAN_gap_without_the_coupling_eV": 2.52, "r²SCAN_gap_with_the_coupling_eV": 2.52, "valence_top_at": "Γ", "conduction_bottom_at": "zone-boundary point k = (0.5, 0, −0.5)", "valence_spin_splitting_meV": 0, "valence_spin_splitting_coefficient_α_eV_Å": "under 0.05", "conduction_spin_splitting_meV": 0, "conduction_spin_splitting_coefficient_α_eV_Å": "under 0.05"}, "structure": {"cell": {"a": 10.568, "b": 6.028, "c": 13.355, "beta": 112.44}, "sites": [["C", "2a", 0.0168, 0, 0.1242], ["C", "2a", 0.0299, 0.6248, 0.1892], ["C", "2a", 0.0888, 0.8332, 0.1952], ["C", "2a", 0.1054, 0.0346, 0.5558], ["C", "2a", 0.1004, 0.0837, 0.8882], ["C", "2a", 0.1128, 0.4581, 0.9532], ["C", "2a", 0.1334, 0.0321, 0.4612], ["C", "2a", 0.156, 0.2016, 0.6324], ["C", "2a", 0.1729, 0.2496, 0.96], ["C", "2a", 0.2133, 0.1948, 0.4406], ["C", "2a", 0.2323, 0.3677, 0.6098], ["C", "2a", 0.2633, 0.3673, 0.5156], ["C", "2a", 0.2696, 0.6261, 0.766], ["C", "2a", 0.3134, 0.2028, 0.0426], ["C", "2a", 0.3402, 0.5669, 0.52], ["C", "2a", 0.3493, 0.6772, 0.614], ["C", "2a", 0.392, 0.6511, 0.4439], ["C", "2a", 0.4184, 0.5367, 0.1957], ["H", "2a", 0.0434, 0.9034, 0.5691], ["H", "2a", 0.0622, 0.1626, 0.1281], ["H", "2a", 0.0861, 0.4947, 0.2444], ["H", "2a", 0.0929, 0.8981, 0.4038], ["H", "2a", 0.135, 0.2044, 0.7057], ["H", "2a", 0.1464, 0.9208, 0.8936], ["H", "2a", 0.1671, 0.5874, 0.0098], ["H", "2a", 0.1905, 0.8655, 0.2548], ["H", "2a", 0.1606, 0.6357, 0.7512], ["H", "2a", 0.2353, 0.1916, 0.3678], ["H", "2a", 0.3167, 0.7883, 0.7907], ["H", "2a", 0.3187, 0.5063, 0.8305], ["H", "2a", 0.3386, 0.0267, 0.046], ["H", "2a", 0.3923, 0.296, 0.026], ["H", "2a", 0.3931, 0.8371, 0.6433], ["H", "2a", 0.442, 0.8135, 0.46], ["H", "2a", 0.4801, 0.7855, 0.3072], ["N", "2a", 0.2866, 0.5589, 0.6678], ["N", "2a", 0.3802, 0.5385, 0.3581], ["N", "2a", 0.4316, 0.6356, 0.2896], ["S", "2a", 0.3332, 0.2796, 0.1788], ["S", "2a", 0.4827, 0.6515, 0.1121]], "relaxed_in": "r²SCAN+rVV10", "starting_structure": "a measured one from the Crystallography Open Database"}, "ground_state": {"method": "r²SCAN+rVV10", "program": "dft", "energy_above_hull_meV_per_atom": 206, "magnetic_order": "none"}, "notes_on_the_results": {"notes": ["Without the coupling, neither edge is a threefold level that lies clear of the other bands, so no split-off energy is given.", "Spins at the valence edge: the band's two branches lie within 1 meV of each other. Near Γ they have no splitting that is linear in k, or one with a coefficient under 0.05 eV Å. The fit gives about 0.014, which is too small to be resolved here.", "Spins at the conduction edge: the band's two branches lie within 1 meV of each other. Near the zone-boundary point k = (0.5, 0, −0.5) they have no splitting that is linear in k, or one with a coefficient under 0.05 eV Å."]}, "run_times": {"this_property": ["r²SCAN single point, 2 runs (80 atoms): 23 s (12 k-points) and 58 s (50 k-points) on 16 vCPUs (Intel Xeon).", "r²SCAN single point with band energies, 3 runs (80 atoms, 12 k-points): from 22 s (bands at 10 k-points) to 26 s (bands at 36 k-points) on 16 vCPUs (AMD EPYC), summing to 73 s.", "r²SCAN+SOC single point with band energies (80 atoms, 12 k-points, with a search for the band edges over many further k-points): 10 min on 16 vCPUs (Intel Xeon).", "Together these used 3.4 vCPU-hours."]}}